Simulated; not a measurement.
{"formula": "CoSn2", "space_group": "I4/mcm", "property": "orbital make-up of the electronic states", "method": {"name": "r²SCAN, with Löwdin's projections of the states", "program": "our DFT code", "known_error": "In our tests on 61 crystals, our DFT code and VASP agreed within 0.05 eV on a centre and 1 point on a share nine times in ten, but another choice of orbitals often changes a share by 10 to 60% of itself, and typically moves a centre by 0.1 eV, or by 0.3 for an early metal's d and 0.7 for a metal's p."}, "notes": ["Our DFT code projects the states on free atoms' orbitals, made orthogonal by Löwdin's method, and our own script averages over energy, so counts and shares are approximate.", "A shell's centre is the mean energy of the middle 80% of its filled states, over all its element's atoms, and its marks are the means around their 10% and 90% points. Its count includes its share of the bonds, so a formally empty shell has one too.", "Energies are from the Fermi level, and states are counted down to −12 eV, or −17 for Sn 5s and Sn 5p. A shell may have gaps between its marks, so its centre is a mean and needn't be a level. Weight in a distant band can pull a mark far out, and the centre too.", "Densities of states are of both spins, and are converged to about 5%, except beside narrow peaks and in dips. Those at the Fermi level are averaged over about 0.1 eV, so beside a steep edge they take in its tail.", "The rest of the states lies in shells that aren't named, such as most elements' outer s, or in no orbital, as between the atoms. Most metals' empty p shells aren't projected on, so their neighbours' counts and shares take in part of that weight.", "These states are calculated without spin–orbit coupling, which would split Sn 5p.", "The remaining notes are on the crystal's structure and ground state.", "A real form can lie above another if it is made at high pressure or temperature. DFT can also misrank two forms, as r²SCAN puts rutile above anatase, and hcp Co above bcc.", "r²SCAN puts the magnetic metals Cr, Fe and Co too low in energy beside many of their compounds, so one that has been made can seem unstable, most of all where that element is among its competing phases. r²SCAN puts grey tin, the reference for Sn, about 0.1 eV per atom too far below white tin, the metal (against the real difference in Mehl et al., arXiv:2010.07168). So a metal's formation energy can be about 0.1 eV too high for each Sn atom, as our fit to measured intermetallics also finds, with a wide scatter. That changes its energy above the hull only where elemental Sn is a competing phase.", "r²SCAN can give a metal moments that are too large, or that the real one lacks, and can choose the wrong order."], "structure": {"cell": {"a": 6.32, "c": 5.452}, "sites": [["Co", "4a", 0, 0, 0.25], ["Sn", "8h", 0.1671, 0.6671, 0]], "relaxed_in": "r²SCAN", "starting_structure": "a measured one from the Crystallography Open Database"}, "values": {"filled_shells": {"Co 3d": {"electrons_per_atom": 8.0, "centre_eV": -1.72, "lower_mark_eV": -3.4, "upper_mark_eV": -0.7}, "Sn 5s": {"electrons_per_atom": 1.5, "centre_eV": -7.44, "lower_mark_eV": -11.0, "upper_mark_eV": -2.9}, "Sn 5p": {"electrons_per_atom": 2.6, "centre_eV": -4.06, "lower_mark_eV": -9.2, "upper_mark_eV": -1.1}}, "states_at_the_fermi_level_per_eV_per_atom": 0.29, "mean_states_per_eV_per_atom_in_ranges_from_the_fermi_level": {"−1.5 to 0 eV": 1.08, "−0.3 to 0 eV": 0.3, "0 to 0.3 eV": 0.42, "0 to 1.5 eV": 0.48}, "shares_at_the_fermi_level_percent": {"Co 3d": 55, "Sn 5p": 31, "Sn 5s": 9, "the rest": 5}, "states_at_the_fermi_level_per_eV_per_atom_of_its_element": {"Co 3d": 0.49, "Sn 5s": 0.039, "Sn 5p": 0.14}}, "ground_state": {"method": "r²SCAN", "program": "our DFT code", "energy_above_hull_meV_per_atom": 112, "magnetic_order": "antiferromagnetic"}, "notes_on_the_results": {"notes": ["Within 1.5 eV of the Fermi level the density of states, per eV and atom and averaged over about 0.1 eV, is highest (2.08) at −1.05 eV. It stays above half of that from −1.73 to −0.83 eV. Within 1.5 eV of the Fermi level it is lowest (0.27) at −0.05 eV.", "The remaining notes are on the crystal's structure and ground state.", "Another structure of this formula, one built by analogy with a form of IrSn₂, in space group Fm-3m, lies 55 meV per atom below the crystal."]}, "run_times": {"this_property": ["Our DFT code, r²SCAN single point with density of states (12 atoms, 252 k-points, 1,452-point k-mesh for the density of states, spin-polarised): 35 s on 16 vCPUs (AMD EPYC)."]}}